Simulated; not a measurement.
{"material": "Pm-3n Mo₃Ge(111) on Fm-3m Rh₂P(111)", "family": "joints between two conductors", "design": {"substrate": "Rh2P", "film": "Mo3Ge", "fit": 1}, "method": "One abrupt interface between two stoichiometric slabs in vacuum, at 0 K, with the film strained to the substrate. Indices are on the axes of each space group's standard setting. Each crystal was relaxed beforehand in r²SCAN+rVV10 in VASP. The learned potential PET-MAD ranked its faces and endings, and with D3 chose the arrangement, and but for magnetic metals and some other magnets set the film's thinning and inner displacements and each slab's far face, which DFT holds as they are. r²SCAN+rVV10 in our DFT code (PAW, 480 eV, dipole correction) relaxed up to 6 Å on each side of the interface, and the same atoms of each slab alone, for up to three pairs of endings. The values are those of the pair with the highest work of separation less the cost of its two cuts, which is the potential's less what the bare slabs gain in DFT.", "check_against_measurements": {"summary": "The works were compared with published values for 30 pairs. The 6 pairs of solid elements, whose values rest on estimated surface energies, were 0.27 J/m² off (root mean square), but the 24 of a metal on a carbide, nitride or boride, mostly measured as liquid drops and then raised by 28% (the median by which the solid metals' calculated surface energies exceed their liquids' measured surface tensions), were 1.3 J/m² too high on average, and their differences hardly beat predicting none (1.15 against 1.26 J/m²). The work functions of 41 faces, nearly all of elements, were 0.31 eV off, and 0.11 eV too low on average. Works between other compounds, and the distance, are unchecked. About a fifth of the library was added after this comparison: most of its magnets, ordered alloys and semimetals, every crystal of over 24 atoms, and those with Pr, Nd or a noble gas.", "properties": {"work of separation": {"bar": "missed, with an error in a change of 1.18 J/m², against a bar of 0.45 and 1.44 for predicting no change", "least_change_taken_as_resolved": "1.45 J/m²"}, "contact potential": {"bar": "missed, with an error in a change of 0.41 eV, against a bar of 0.30 and 0.82 for predicting no change", "least_change_taken_as_resolved": "0.45 eV"}}}, "warnings": ["Nothing tests how far the two crystals would react in time, or whether this interface could be grown. Other faces, endings or oxygen contents can give very different values."], "substrate": {"formula": "Rh2P", "space_group": "Fm-3m", "lattice_lengths_A": [5.498, 5.498, 5.498], "face": "(111)", "cells_in_the_ending": 1, "outer_planes_before_relaxing": "Rh, P at 0.8 Å, Rh at 1.6 Å", "on_the_relaxed_bare_face": "each element's outermost atom lies at a depth of 0.0 Å for Rh and 0.7 Å for P", "bare_work_function_eV": 4.69}, "film": {"formula": "Mo3Ge", "space_group": "Pm-3n", "lattice_lengths_A": [4.932, 4.932, 4.932], "face": "(111)", "cells_in_the_ending": 1, "outer_planes_before_relaxing": "Mo₃, Ge at 0.7 Å, Mo₃ at 1.4 Å, Ge at 2.1 Å", "on_the_relaxed_bare_face": "each element's outermost atom lies at a depth of 0.0 Å for Mo and 0.6 Å for Ge", "note": "The lattice lengths are the unstrained crystal's, and the bare levels the strained film's.", "bare_work_function_eV": 4.15}, "fit": "1 cell of Mo₃Ge(111) on 3 of Rh₂P(111), with [1-10] along [1-21], in 39.3 Å² and 72 atoms; the film is strained by −3.5% and −3.5% in the plane and +3.0% along its normal", "values": {"work_of_separation_J_per_m2": 4.08, "shortest_distance_across_A": 2.43, "contact_potential_eV": -0.54}, "standard_errors": {}, "definitions": {"work_of_separation_J_per_m2": "The energy to part the interface into two relaxed slabs, with the film still strained.", "shortest_distance_across_A": "The shortest distance between an atom of the substrate and one of the film.", "contact_potential_eV": "The film's work function less the substrate's, on the bare faces that join."}, "search": ["the learned potential PET-MAD, with D3's dispersion, relaxed 32 placings of 2 pairs of endings, and has a work of separation of 4.54 J/m² for this one", "Rh₂P ends, before relaxing and in one cell of its face, in Rh, P at 0.8 Å, Rh at 1.6 Å", "Mo₃Ge ends, before relaxing and in one cell of its face, in Mo₃, Ge at 0.7 Å, Mo₃ at 1.4 Å, Ge at 2.1 Å"], "other_endings": ["in the same DFT with Mo₃Ge ending in Ge, Mo₃ at 0.7 Å, Ge at 1.4 Å, Mo₃ at 2.1 Å, which ranks 0.37 J/m² behind: contact potential −0.10 eV and work of separation 3.77 J/m², with a bare work function of 4.60 eV for Mo₃Ge and Ge–Rh nearest across (its joined cell's furthest atom, of Ge, moved 0.24 Å)"], "bonding": "shortest distance across 2.43 Å (Ge–Rh, the film's atom first); contacts within 1.17 times their covalent radii and 0.7 Å of both atoms' shortest: Ge–Rh 2.5 per nm² at 2.43 Å, Mo–P 15.3 per nm² at 2.53–2.72 Å, Mo–Rh 38.2 per nm² at 2.77–2.99 Å", "structure": {"cell_A": [[0.0, 6.734, 0.0], [-5.832, -3.367, 0.0], [0.0, 0.0, 38.4]], "symbols": "Rh P Rh Rh P Rh Rh P Rh Rh P Rh Rh P Rh Rh P Rh Rh P Rh Rh P Rh Rh P Rh Rh P Rh Rh P Rh Rh P Rh Ge Mo Mo Mo Ge Mo Mo Mo Ge Mo Mo Mo Ge Mo Mo Mo Ge Mo Mo Mo Ge Mo Mo Mo Ge Mo Mo Mo Ge Mo Mo Mo Ge Mo Mo Mo", "substrate_atoms": 36, "positions_from_the_learned_potential_A": [[-3.88, 2.24, 6.95], [-3.89, -0.0, 7.67], [-1.94, 1.12, 8.48], [-3.89, -0.0, 10.05], [-1.94, 1.12, 10.84], [-3.89, 2.24, 11.62], [-1.94, 1.12, 13.2], [-3.91, 2.23, 13.98], [-3.81, -0.13, 14.78], [-4.2, 1.92, 16.35], [-3.99, -0.03, 17.48], [-1.94, 1.12, 17.59], [-5.83, -1.13, 6.95], [-5.83, 3.36, 7.67], [-3.89, 4.49, 8.48], [-5.83, 3.37, 10.05], [-3.89, -2.24, 10.84], [-5.83, -1.12, 11.62], [-3.89, 4.49, 13.14], [-0.0, 2.27, 13.98], [-5.76, -3.23, 14.78], [-0.12, 2.68, 16.35], [-5.76, 3.3, 17.48], [-3.89, 4.49, 16.82], [-1.94, 5.61, 6.95], [-1.94, 3.36, 7.67], [-5.83, 1.12, 8.48], [-1.94, 3.37, 10.05], [-0.0, 4.49, 10.84], [-1.94, -1.12, 11.62], [-5.83, 1.12, 13.25], [-1.92, 5.6, 13.98], [-2.1, 3.36, 14.78], [-1.51, 5.51, 16.36], [-1.92, 3.47, 17.47], [-0.0, 4.49, 18.44], [-0.01, 4.49, 31.45], [-0.48, 1.86, 30.71], [-3.32, 2.01, 30.71], [-2.04, -0.52, 30.72], [-3.89, 4.49, 30.08], [-1.43, 3.59, 29.37], [-4.35, 0.32, 29.37], [-0.06, 6.17, 29.37], [-1.95, 1.12, 28.55], [-2.45, -1.41, 27.87], [-5.34, -1.41, 27.87], [-3.89, 2.82, 27.87], [-0.0, 4.49, 27.16], [-3.41, 0.27, 26.42], [-0.48, 0.28, 26.42], [-1.96, 2.81, 26.42], [-3.89, 4.49, 25.69], [-4.38, 1.96, 24.96], [-1.46, 5.33, 24.96], [-0.01, 2.8, 24.96], [-1.95, 1.12, 24.24], [-5.35, -3.09, 23.5], [-2.43, 3.64, 23.5], [-3.89, -0.57, 23.5], [-0.0, 4.49, 22.77], [-0.48, 1.99, 22.05], [-3.43, 1.95, 22.06], [-1.92, -0.58, 22.06], [-3.89, 4.49, 21.29], [-1.47, 3.71, 20.59], [-4.42, 0.24, 20.59], [-5.77, 2.78, 20.59], [-1.95, 1.12, 20.03], [-2.61, -1.24, 19.09], [-5.4, -1.63, 19.09], [-3.66, 2.88, 19.09]], "relaxed_positions_A": [[-3.88, 2.24, 6.95], [-3.89, -0.0, 7.67], [-1.94, 1.12, 8.48], [-3.89, -0.0, 10.05], [-1.94, 1.12, 10.84], [-3.89, 2.24, 11.62], [-1.94, 1.12, 13.21], [-3.91, 2.22, 13.99], [-3.78, -0.15, 14.82], [-4.15, 1.95, 16.35], [-3.98, -0.02, 17.45], [-1.94, 1.12, 17.62], [-5.83, -1.13, 6.95], [-5.83, 3.36, 7.67], [-3.89, 4.49, 8.48], [-5.83, 3.37, 10.05], [-3.89, -2.24, 10.84], [-5.83, -1.12, 11.62], [-3.88, 4.49, 13.14], [-0.0, 2.27, 13.99], [-5.76, -3.21, 14.82], [-0.12, 2.62, 16.35], [-5.77, 3.29, 17.45], [-3.89, 4.49, 16.9], [-1.94, 5.61, 6.95], [-1.94, 3.36, 7.67], [-5.83, 1.12, 8.48], [-1.94, 3.37, 10.05], [-0.0, 4.49, 10.84], [-1.94, -1.12, 11.62], [-5.83, 1.12, 13.29], [-1.91, 5.6, 13.99], [-2.11, 3.35, 14.81], [-1.56, 5.52, 16.35], [-1.91, 3.46, 17.45], [0.0, 4.49, 18.42], [-0.0, 4.49, 31.54], [-0.48, 1.86, 30.8], [-3.31, 2.01, 30.8], [-2.03, -0.52, 30.8], [-3.88, 4.49, 30.17], [-1.43, 3.6, 29.46], [-4.34, 0.33, 29.46], [-0.05, 6.17, 29.46], [-1.94, 1.12, 28.64], [-2.44, -1.41, 27.96], [-5.33, -1.41, 27.96], [-3.89, 2.82, 27.96], [0.0, 4.49, 27.25], [-3.4, 0.27, 26.51], [-0.47, 0.28, 26.51], [-1.95, 2.81, 26.51], [-3.88, 4.49, 25.78], [-4.37, 1.96, 25.05], [-1.45, 5.33, 25.05], [0.0, 2.81, 25.05], [-1.94, 1.12, 24.33], [-5.34, -3.08, 23.58], [-2.43, 3.64, 23.58], [-3.88, -0.56, 23.58], [0.0, 4.49, 22.84], [-0.5, 1.98, 22.13], [-3.41, 1.94, 22.13], [-1.91, -0.56, 22.13], [-3.88, 4.49, 21.37], [-1.46, 3.71, 20.64], [-4.43, 0.24, 20.64], [-5.77, 2.77, 20.64], [-1.94, 1.12, 20.05], [-2.58, -1.27, 19.15], [-5.39, -1.61, 19.15], [-3.69, 2.87, 19.15]], "largest_force_eV_per_A": 0.077}, "run_times": ["structure search with the learned potential PET-MAD and D3 (72 atoms): 145 s on 16 vCPUs (AMD EPYC).", "r²SCAN+rVV10 relaxation of a slab in our DFT code, 5 runs (36 to 72 atoms): 68 to 235 s each on 16 vCPUs (AMD EPYC, Intel Xeon).", "r²SCAN+rVV10 single point of a slab in our DFT code, 5 runs (36 to 72 atoms): 23 to 215 s each on 16 vCPUs (AMD EPYC, Intel Xeon)."]}